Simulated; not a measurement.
{"formula": "AgIn2AsTe2", "space_group": "I-4m2", "property": "second-order optical susceptibility", "method": {"name": "r²SCAN perturbation theory to third order, for the electrons at low frequency with the ions held, on the structure from r²SCAN+rVV10", "program": "The DFT code, with our own scripts for the figures over directions", "known_error": "The error of these figures isn't known, since our tests against measurement counted no such run."}, "notes": ["The response has local fields but no excitons, and keeps r²SCAN's own gap, which is about 0.1 eV on its k-mesh, though a mesh can miss the band edges.", "The remaining notes are on the crystal's structure and ground state.", "r²SCAN+rVV10 puts Cu's and Ag's filled d levels too high, so such a compound's gap is typically 0.6 to 1.1 eV too narrow, and can close.", "With spin–orbit coupling a gap in r²SCAN+rVV10 is usually too narrow, so it needn't be nearer the real one than the gap without."], "caution": "Some of these results are doubtful; see the notes after them.", "structure": {"cell": {"a": 4.424, "c": 19.355}, "sites": [["Ag", "2a", 0, 0, 0], ["In", "4e", 0, 0, 0.326], ["As", "2c", 0, 0.5, 0.25], ["Te", "4f", 0, 0.5, 0.585]], "relaxed_in": "r²SCAN+rVV10", "starting_structure": "a calculated one, made by putting other elements into a structure from the Materials Project or the Crystallography Open Database and relaxing it with the learned potential PET-OMat"}, "values": {"powder_d_pm_per_V": null, "largest_d_with_pump_and_harmonic_polarised_alike_pm_per_V": null}, "ground_state": {"method": "r²SCAN+rVV10", "program": "dft", "energy_above_hull_meV_per_atom": 12, "magnetic_order": "none"}, "notes_on_the_results": {"notes": ["This run failed a check, so its figures are only in these notes, as calculated, and aren't given as values. In r²SCAN+rVV10 the gap is only 0.12 eV, under our limit of 0.3 eV, below which a response of third order may be far off. In r²SCAN+rVV10 the least direct gap is only 0.12 eV, under our limit of 0.7 eV, below which a response of third order depends strongly on the gap, and may not be converged.", "d = χ⁽²⁾/2 in pm/V, with x, y and z along a, b and c: d₃₁ = +233, and symmetry gives the rest.", "Kurtz and Perry's root mean square over orientations, as for a powder, is 197 pm/V. With the pump and its harmonic polarised alike, d reaches 268 pm/V, at θ = 55° from z and φ = 0° from x.", "The electrons' refractive index at low frequency is 3.550 for light polarised across c and 3.405 along it. Miller's ratio, the powder's d over the cube of the mean susceptibility of 11.3, is 0.137 pm/V. The run bounds its own numerical error at 0.12 pm/V in an entry of d.", "Spin–orbit coupling, which this response leaves out, closes the crystal's calculated gap, and if it closes the real one these values don't hold."]}, "run_times": {"this_property": ["r²SCAN DFPT Raman tensors and χ⁽²⁾ with their ground state (6 atoms, 5×5×5 k-mesh, 11×11×11 k-mesh for the density and further k-points of its own for the field's response): 16 min on 16 vCPUs (AMD EPYC)."]}}